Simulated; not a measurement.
{"material": "P6₃/mmc V₂AlC(0001) on Fm-3m ZrC(100)", "family": "joints between two conductors", "design": {"substrate": "ZrC", "film": "V2AlC", "fit": 1}, "method": "One abrupt interface between two stoichiometric slabs in vacuum, at 0 K, with the film strained to the substrate. Indices are on the axes of each space group's standard setting. Each crystal was relaxed beforehand in r²SCAN+rVV10 in VASP. The learned potential PET-MAD ranked its faces and endings, and with D3 chose the arrangement, and but for magnetic metals and some other magnets set the film's thinning and inner displacements and each slab's far face, which DFT holds as they are. r²SCAN+rVV10 in our DFT code (PAW, 480 eV, dipole correction) relaxed up to 6 Å on each side of the interface, and the same atoms of each slab alone, for up to three pairs of endings. The values are those of the pair with the highest work of separation less the cost of its two cuts, which is the potential's less what the bare slabs gain in DFT.", "check_against_measurements": {"summary": "The works were compared with published values for 30 pairs. The 6 pairs of solid elements, whose values rest on estimated surface energies, were 0.27 J/m² off (root mean square), but the 24 of a metal on a carbide, nitride or boride, mostly measured as liquid drops and then raised by 28% (the median by which the solid metals' calculated surface energies exceed their liquids' measured surface tensions), were 1.3 J/m² too high on average, and their differences hardly beat predicting none (1.15 against 1.26 J/m²). The work functions of 41 faces, nearly all of elements, were 0.31 eV off, and 0.11 eV too low on average. Works between other compounds, and the distance, are unchecked. About a fifth of the library was added after this comparison: most of its magnets, ordered alloys and semimetals, every crystal of over 24 atoms, and those with Pr, Nd or a noble gas.", "properties": {"work of separation": {"bar": "missed, with an error in a change of 1.18 J/m², against a bar of 0.45 and 1.44 for predicting no change", "least_change_taken_as_resolved": "1.45 J/m²"}, "contact potential": {"bar": "missed, with an error in a change of 0.41 eV, against a bar of 0.30 and 0.82 for predicting no change", "least_change_taken_as_resolved": "0.45 eV"}}}, "warnings": ["Nothing tests whether the two crystals would react, or whether this interface could be grown. Other faces, endings or oxygen contents can give very different values."], "substrate": {"formula": "ZrC", "space_group": "Fm-3m", "lattice_lengths_A": [4.705, 4.705, 4.705], "face": "(100)", "cells_in_the_ending": 1, "outer_planes_before_relaxing": "ZrC, ZrC at 2.4 Å", "bare_work_function_eV": 4.12}, "film": {"formula": "V2AlC", "space_group": "P6_3/mmc", "lattice_lengths_A": [2.88, 2.88, 13.097], "face": "(0001)", "cells_in_the_ending": 1, "outer_planes_before_relaxing": "V, C at 1.1 Å, V at 2.3 Å", "note": "The lattice lengths are the unstrained crystal's, and the bare levels the strained film's.", "bare_work_function_eV": 4.84}, "fit": "15 cells of V₂AlC(0001) on 10 of ZrC(100), with [25-70] along [01-2], in 110.7 Å² and 220 atoms; the film is strained by +3.3% and −0.6% in the plane and −0.8% along its normal", "values": {"work_of_separation_J_per_m2": 3.74, "shortest_distance_across_A": 2.08, "contact_potential_eV": 0.72}, "standard_errors": {}, "definitions": {"work_of_separation_J_per_m2": "The energy to part the interface into two relaxed slabs, with the film still strained.", "shortest_distance_across_A": "The shortest distance between an atom of the substrate and one of the film.", "contact_potential_eV": "The film's work function less the substrate's, on the bare faces that join."}, "search": ["the learned potential PET-MAD, with D3's dispersion, relaxed 32 placings of 2 pairs of endings, and has a work of separation of 4.67 J/m² for this one", "ZrC ends, before relaxing and in one cell of its face, in ZrC, ZrC at 2.4 Å", "V₂AlC ends, before relaxing and in one cell of its face, in V, C at 1.1 Å, V at 2.3 Å"], "other_endings": [], "bonding": "shortest distance across 2.08 Å (V–C, the film's atom first); contacts within 1.17 times their covalent radii and 0.7 Å of both atoms' shortest: V–C 19.9 per nm² at 2.08–2.57 Å, V–Zr 10.8 per nm² at 2.64–2.90 Å", "structure": {"cell_A": [[3.327, 9.982, 0.0], [-9.982, 3.327, 0.0], [0.0, 0.0, 35.84]], "symbols": "Zr C Zr C Zr C Zr C Zr C Zr C Zr C Zr C Zr C Zr C Zr C Zr C Zr C Zr C Zr C Zr C Zr C Zr C Zr C Zr C Zr C Zr C Zr C Zr C Zr C Zr C Zr C Zr C Zr C Zr C Zr C Zr C Zr C Zr C Zr C Zr C Zr C Zr C Zr C Zr C Zr C Zr C Zr C Zr C Zr C Zr C Zr C Zr C Zr C Zr C Al V C V Al V C V Al V C V Al V C V Al V C V Al V C V Al V C V Al V C V Al V C V Al V C V Al V C V Al V C V Al V C V Al V C V Al V C V Al V C V Al V C V Al V C V Al V C V Al V C V Al V C V Al V C V Al V C V Al V C V Al V C V Al V C V Al V C V Al V C V Al V C V Al V C V", "substrate_atoms": 100, "positions_from_the_learned_potential_A": [[-6.66, 3.33, 6.73], [-4.99, 4.99, 6.66], [-4.99, 4.99, 9.03], [-6.66, 3.33, 8.99], [-6.65, 3.33, 11.35], [-4.99, 4.99, 11.35], [-4.99, 4.99, 13.59], [-6.65, 3.35, 13.68], [-6.64, 3.27, 15.88], [-5.05, 5.04, 16.75], [-6.66, 6.65, 6.73], [-4.99, 8.31, 6.66], [-4.99, 8.32, 9.03], [-6.66, 6.65, 8.99], [-6.65, 6.65, 11.35], [-4.99, 8.32, 11.35], [-4.99, 8.31, 13.61], [-6.65, 6.66, 13.74], [-6.62, 6.71, 15.99], [-4.95, 8.28, 16.67], [-6.66, 9.98, 6.73], [-4.99, 11.64, 6.66], [-4.99, 11.65, 9.03], [-6.66, 9.98, 8.99], [-6.65, 9.98, 11.35], [-4.99, 11.65, 11.35], [-4.99, 11.66, 13.65], [-6.65, 9.96, 13.7], [-6.66, 10.1, 15.91], [-4.94, 11.67, 16.04], [-3.33, 3.33, 6.73], [-1.67, 4.99, 6.66], [-1.66, 4.99, 9.03], [-3.33, 3.33, 8.99], [-3.33, 3.33, 11.35], [-1.66, 4.99, 11.35], [-1.66, 4.99, 13.62], [-3.32, 3.34, 13.7], [-3.31, 3.2, 15.9], [-1.84, 4.92, 16.76], [-3.33, 6.65, 6.73], [-1.67, 8.31, 6.66], [-1.66, 8.32, 9.03], [-3.33, 6.65, 8.99], [-3.33, 6.65, 11.35], [-1.66, 8.32, 11.35], [-1.68, 8.3, 13.62], [-3.33, 6.64, 13.75], [-3.37, 6.61, 15.99], [-1.73, 8.19, 16.63], [-3.33, 9.98, 6.73], [-1.67, 11.64, 6.66], [-4.99, 1.66, 9.03], [-3.33, 9.98, 8.99], [-3.33, 9.98, 11.35], [-1.66, 11.65, 11.35], [-1.66, 11.63, 13.64], [-3.33, 9.95, 13.69], [-3.33, 10.04, 15.89], [-1.7, 11.62, 16.04], [3.32, 9.98, 6.73], [-8.32, 4.99, 6.66], [-8.32, 4.99, 9.03], [3.32, 9.98, 8.99], [0.0, 0.0, 11.35], [-8.32, 4.99, 11.35], [-8.3, 5.01, 13.6], [-9.97, 3.34, 13.68], [3.31, 9.98, 15.9], [-8.22, 5.15, 16.72], [-0.0, 3.33, 6.73], [1.66, 4.99, 6.66], [1.66, 4.99, 9.03], [-0.0, 3.33, 8.99], [0.0, 3.33, 11.35], [1.66, 4.99, 11.35], [-8.32, 8.32, 13.64], [0.02, 3.33, 13.77], [0.01, 3.28, 16.0], [-8.22, 8.37, 16.65], [-0.0, 6.65, 6.73], [1.66, 8.31, 6.66], [1.66, 8.32, 9.03], [-0.0, 6.65, 8.99], [0.0, 6.65, 11.35], [1.66, 8.32, 11.35], [1.66, 8.32, 13.68], [-0.02, 6.64, 13.77], [0.01, 6.72, 15.99], [1.71, 8.35, 16.08], [-0.0, 9.98, 6.73], [-1.67, 1.66, 6.66], [-1.66, 1.66, 9.03], [-0.0, 9.98, 8.99], [0.0, 9.98, 11.35], [-1.66, 1.66, 11.35], [-1.65, 1.66, 13.68], [-0.01, 9.96, 13.69], [0.02, 9.99, 15.9], [-1.69, 1.64, 16.1], [-4.84, 10.05, 29.18], [-6.33, 9.3, 26.99], [-6.26, 11.0, 25.88], [-4.86, 10.03, 24.77], [-6.36, 9.28, 22.63], [-4.83, 10.08, 20.4], [-6.27, 10.94, 19.23], [-6.31, 9.03, 18.29], [-1.96, 9.82, 29.18], [-3.45, 9.08, 26.99], [-3.38, 10.78, 25.88], [-1.98, 9.81, 24.77], [-3.47, 9.06, 22.63], [-1.98, 9.89, 20.41], [-3.37, 10.75, 19.18], [-3.44, 8.84, 18.26], [0.92, 9.6, 29.18], [-0.57, 8.85, 26.99], [-0.5, 10.55, 25.88], [0.9, 9.59, 24.77], [-0.59, 8.84, 22.63], [0.9, 9.62, 20.43], [-0.48, 10.57, 19.25], [-0.63, 8.76, 18.33], [-6.4, 7.61, 29.18], [-7.89, 6.86, 26.99], [-7.82, 8.56, 25.88], [-6.42, 7.59, 24.77], [-7.91, 6.85, 22.63], [-6.41, 7.57, 20.55], [-7.79, 8.51, 19.54], [-8.0, 6.86, 18.32], [-3.51, 7.38, 29.18], [-5.0, 6.64, 26.99], [-4.93, 8.34, 25.88], [-3.53, 7.37, 24.77], [-5.03, 6.62, 22.63], [-3.52, 7.38, 20.54], [-4.91, 8.31, 19.51], [-5.0, 6.65, 18.32], [-0.63, 7.16, 29.18], [-2.12, 6.41, 26.99], [-2.05, 8.11, 25.88], [-0.65, 7.15, 24.77], [-2.14, 6.4, 22.63], [-0.61, 7.16, 20.54], [-2.03, 8.12, 19.51], [-2.0, 6.44, 18.33], [2.25, 6.94, 29.18], [0.76, 6.19, 26.99], [0.83, 7.89, 25.88], [2.23, 6.93, 24.77], [0.74, 6.18, 22.63], [2.3, 6.95, 20.49], [0.84, 7.85, 19.39], [0.91, 6.04, 18.39], [-7.95, 5.17, 29.18], [-9.44, 4.42, 26.99], [0.61, 2.79, 25.88], [-7.97, 5.15, 24.77], [-9.46, 4.41, 22.63], [-7.99, 5.11, 20.52], [0.54, 2.82, 19.46], [-9.35, 4.51, 18.33], [-5.07, 4.94, 29.18], [-6.55, 4.2, 26.99], [-6.49, 5.9, 25.88], [-5.09, 4.93, 24.77], [-6.58, 4.18, 22.63], [-5.09, 4.9, 20.52], [-6.51, 5.94, 19.47], [-6.57, 4.43, 18.25], [-2.18, 4.72, 29.18], [-3.67, 3.97, 26.99], [-3.6, 5.67, 25.88], [-2.2, 4.71, 24.77], [-3.7, 3.96, 22.63], [-2.22, 4.7, 20.55], [-3.58, 5.74, 19.48], [-3.74, 4.23, 18.28], [0.7, 4.5, 29.18], [-0.79, 3.75, 26.99], [-0.72, 5.45, 25.88], [0.68, 4.49, 24.77], [-0.81, 3.74, 22.63], [0.68, 4.45, 20.57], [-0.68, 5.48, 19.51], [-0.94, 3.93, 18.37], [-6.62, 2.5, 29.18], [-4.78, 11.74, 26.99], [-8.04, 3.46, 25.88], [-6.64, 2.49, 24.77], [-4.8, 11.72, 22.63], [-6.65, 2.49, 20.37], [-8.04, 3.44, 19.3], [-4.83, 11.72, 18.12], [-3.74, 2.28, 29.18], [-1.9, 11.52, 26.99], [-5.16, 3.23, 25.88], [-3.76, 2.27, 24.77], [-1.92, 11.5, 22.63], [-3.78, 2.28, 20.41], [-5.17, 3.27, 19.28], [-1.84, 11.57, 18.13], [-0.85, 2.06, 29.18], [-2.34, 1.31, 26.99], [-2.27, 3.01, 25.88], [-0.87, 2.05, 24.77], [-2.36, 1.3, 22.63], [-0.92, 2.02, 20.48], [-2.33, 3.04, 19.36], [-2.24, 1.37, 18.2], [-6.18, 12.71, 29.18], [2.32, 8.63, 26.99], [-0.94, 0.35, 25.88], [-6.2, 12.7, 24.77], [2.29, 8.62, 22.63], [-6.21, 12.66, 20.4], [-0.93, 0.32, 19.29], [2.2, 8.56, 18.18]], "relaxed_positions_A": [[-6.66, 3.33, 6.73], [-4.99, 4.99, 6.66], [-4.99, 4.99, 9.03], [-6.66, 3.33, 8.99], [-6.65, 3.33, 11.35], [-4.99, 4.99, 11.35], [-4.99, 4.99, 13.6], [-6.65, 3.36, 13.7], [-6.64, 3.26, 15.92], [-5.05, 5.03, 16.83], [-6.66, 6.65, 6.73], [-4.99, 8.31, 6.66], [-4.99, 8.32, 9.03], [-6.66, 6.65, 8.99], [-6.65, 6.65, 11.35], [-4.99, 8.32, 11.35], [-4.99, 8.32, 13.62], [-6.65, 6.66, 13.77], [-6.62, 6.7, 16.06], [-4.96, 8.3, 16.72], [-6.66, 9.98, 6.73], [-4.99, 11.64, 6.66], [-4.99, 11.65, 9.03], [-6.66, 9.98, 8.99], [-6.65, 9.98, 11.35], [-4.99, 11.65, 11.35], [-4.99, 11.66, 13.67], [-6.66, 9.97, 13.73], [-6.66, 10.11, 15.95], [-4.94, 11.67, 16.04], [-3.33, 3.33, 6.73], [-1.67, 4.99, 6.66], [-1.66, 4.99, 9.03], [-3.33, 3.33, 8.99], [-3.33, 3.33, 11.35], [-1.66, 4.99, 11.35], [-1.66, 4.99, 13.62], [-3.33, 3.35, 13.72], [-3.32, 3.19, 15.95], [-1.87, 4.9, 16.86], [-3.33, 6.65, 6.73], [-1.67, 8.31, 6.66], [-1.66, 8.32, 9.03], [-3.33, 6.65, 8.99], [-3.33, 6.65, 11.35], [-1.66, 8.32, 11.35], [-1.68, 8.3, 13.61], [-3.33, 6.65, 13.77], [-3.37, 6.61, 16.07], [-1.74, 8.21, 16.71], [-3.33, 9.98, 6.73], [-1.67, 11.64, 6.66], [-4.99, 1.66, 9.03], [-3.33, 9.98, 8.99], [-3.33, 9.98, 11.35], [-1.66, 11.65, 11.35], [-1.66, 11.63, 13.67], [-3.33, 9.95, 13.71], [-3.34, 10.04, 15.93], [-1.71, 11.62, 16.04], [3.32, 9.98, 6.73], [-8.32, 4.99, 6.66], [-8.32, 4.99, 9.03], [3.32, 9.98, 8.99], [0.0, 0.0, 11.35], [-8.32, 4.99, 11.35], [-8.31, 5.0, 13.59], [-9.96, 3.35, 13.7], [3.31, 9.97, 15.95], [-8.21, 5.13, 16.83], [-0.0, 3.33, 6.73], [1.66, 4.99, 6.66], [1.66, 4.99, 9.03], [-0.0, 3.33, 8.99], [0.0, 3.33, 11.35], [1.66, 4.99, 11.35], [-8.32, 8.32, 13.65], [0.02, 3.34, 13.77], [0.01, 3.24, 16.07], [-8.21, 8.39, 16.73], [-0.0, 6.65, 6.73], [1.66, 8.31, 6.66], [1.66, 8.32, 9.03], [-0.0, 6.65, 8.99], [0.0, 6.65, 11.35], [1.66, 8.32, 11.35], [1.65, 8.32, 13.69], [-0.02, 6.64, 13.78], [0.01, 6.75, 16.04], [1.71, 8.35, 16.05], [-0.0, 9.98, 6.73], [-1.67, 1.66, 6.66], [-1.66, 1.66, 9.03], [-0.0, 9.98, 8.99], [0.0, 9.98, 11.35], [-1.66, 1.66, 11.35], [-1.65, 1.66, 13.69], [-0.01, 9.96, 13.7], [0.03, 10.0, 15.94], [-1.7, 1.63, 16.06], [-4.86, 10.05, 29.26], [-6.35, 9.3, 27.07], [-6.28, 11.0, 25.97], [-4.88, 10.03, 24.85], [-6.37, 9.29, 22.71], [-4.85, 10.09, 20.48], [-6.27, 10.96, 19.3], [-6.32, 9.05, 18.35], [-1.98, 9.82, 29.26], [-3.46, 9.08, 27.07], [-3.4, 10.78, 25.97], [-2.0, 9.81, 24.85], [-3.49, 9.06, 22.71], [-1.99, 9.89, 20.51], [-3.38, 10.77, 19.25], [-3.43, 8.86, 18.32], [0.91, 9.6, 29.26], [-0.58, 8.86, 27.07], [-0.51, 10.55, 25.97], [0.89, 9.59, 24.85], [-0.61, 8.84, 22.71], [0.88, 9.62, 20.52], [-0.49, 10.59, 19.34], [-0.62, 8.78, 18.41], [-6.41, 7.61, 29.26], [-7.9, 6.86, 27.07], [-7.83, 8.56, 25.97], [-6.43, 7.59, 24.85], [-7.92, 6.85, 22.71], [-6.4, 7.58, 20.62], [-7.8, 8.51, 19.61], [-8.01, 6.84, 18.4], [-3.53, 7.38, 29.26], [-5.02, 6.64, 27.07], [-4.95, 8.34, 25.97], [-3.55, 7.37, 24.85], [-5.04, 6.62, 22.71], [-3.52, 7.39, 20.61], [-4.91, 8.31, 19.56], [-5.01, 6.64, 18.38], [-0.65, 7.16, 29.26], [-2.13, 6.42, 27.07], [-2.07, 8.11, 25.97], [-0.67, 7.15, 24.85], [-2.16, 6.4, 22.71], [-0.62, 7.17, 20.62], [-2.02, 8.12, 19.58], [-2.0, 6.43, 18.41], [2.24, 6.94, 29.26], [0.75, 6.19, 27.07], [0.82, 7.89, 25.97], [2.22, 6.93, 24.85], [0.73, 6.18, 22.71], [2.28, 6.97, 20.57], [0.85, 7.86, 19.47], [0.91, 6.06, 18.44], [-7.97, 5.17, 29.26], [-9.45, 4.42, 27.07], [0.6, 2.79, 25.97], [-7.99, 5.15, 24.85], [-9.48, 4.41, 22.71], [-7.99, 5.12, 20.61], [0.55, 2.81, 19.54], [-9.39, 4.51, 18.42], [-5.08, 4.94, 29.26], [-6.57, 4.2, 27.07], [-6.5, 5.9, 25.97], [-5.1, 4.93, 24.85], [-6.59, 4.18, 22.71], [-5.1, 4.92, 20.59], [-6.52, 5.93, 19.53], [-6.56, 4.4, 18.32], [-2.2, 4.72, 29.26], [-3.69, 3.98, 27.07], [-3.62, 5.68, 25.97], [-2.22, 4.71, 24.85], [-3.71, 3.96, 22.71], [-2.22, 4.71, 20.64], [-3.58, 5.74, 19.54], [-3.71, 4.23, 18.35], [0.69, 4.5, 29.26], [-0.8, 3.75, 27.07], [-0.74, 5.45, 25.97], [0.67, 4.49, 24.85], [-0.83, 3.74, 22.71], [0.68, 4.47, 20.65], [-0.68, 5.48, 19.58], [-0.92, 3.91, 18.46], [-6.63, 2.5, 29.26], [-4.8, 11.74, 27.07], [-8.05, 3.46, 25.97], [-6.65, 2.49, 24.85], [-4.82, 11.73, 22.71], [-6.65, 2.48, 20.46], [-8.04, 3.45, 19.4], [-4.83, 11.77, 18.18], [-3.75, 2.28, 29.26], [-1.91, 11.52, 27.07], [-5.17, 3.24, 25.97], [-3.77, 2.27, 24.85], [-1.94, 11.5, 22.71], [-3.79, 2.28, 20.5], [-5.17, 3.27, 19.37], [-1.86, 11.58, 18.19], [-0.87, 2.06, 29.26], [-2.36, 1.31, 27.07], [-2.29, 3.01, 25.97], [-0.89, 2.05, 24.85], [-2.38, 1.3, 22.71], [-0.92, 2.03, 20.58], [-2.33, 3.05, 19.47], [-2.24, 1.38, 18.28], [-6.19, 12.71, 29.26], [2.3, 8.63, 27.07], [-0.96, 0.35, 25.97], [-6.21, 12.7, 24.85], [2.28, 8.62, 22.71], [-6.22, 12.66, 20.5], [-0.95, 0.33, 19.4], [2.21, 8.59, 18.26]], "largest_force_eV_per_A": 0.037}, "run_times": ["structure search with the learned potential PET-MAD and D3 (220 atoms): 313 s on 16 vCPUs (AMD EPYC).", "r²SCAN+rVV10 relaxation of a slab in our DFT code, 3 runs (100 to 220 atoms): 46 to 999 s each on 16 vCPUs (AMD EPYC, Intel Xeon).", "r²SCAN+rVV10 single point of a slab in our DFT code (220 atoms): 253 s on 60 vCPUs (AMD EPYC).", "r²SCAN+rVV10 single point of a slab in our DFT code, 2 runs (100 to 120 atoms): 53 to 61 s each on 16 vCPUs (Intel Xeon)."]}